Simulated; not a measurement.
{"formula": "CmFePO", "space_group": "P4/nmm", "property": "plasma frequency and Fermi velocity", "method": {"name": "r²SCAN", "program": "The DFT code and BoltzTraP2 26.3.1", "known_error": "In our tests on 28 metals, its plasma frequencies missed the measured ones by 13% in the median and were mostly too high, most of all in the magnets Fe and FeSn, at 1.7 and 2.6 times the measured."}, "notes": ["BoltzTraP2 interpolated the bands from 12723 irreducible k-points. The sums over the Fermi surface are at 300 K, without spin–orbit coupling, averaged over magnetic domains. The plasma frequency is Drude's, unscreened. All electrons are taken to have one mean free path λ, which isn't calculated. Correlations that make electrons heavier are left out.", "In reality an actinide's 5f bands are much changed by spin–orbit coupling and by correlation, which are left out, so these figures are only a rough guide wherever those bands reach the Fermi level.", "These are the figures of the magnetic order that is given, and can change much with that order.", "The remaining notes are on the crystal's structure and ground state.", "Nearly all the compounds of Cm from which the hull is built are copies of like elements' compounds, so a missing competing phase is likelier than usual.", "In square sheets of Fe in tetrahedra, r²SCAN gives moments that are too large, and often a gap. Real crystals with such sheets are mostly metals, with smaller moments or, as in FeSe and LiFeAs, no magnetic order.", "r²SCAN can give a metal moments that are too large, or that the real one lacks, and can choose the wrong order."], "caution": "Some of these results are doubtful; see the notes after them.", "values": {"plasma_frequency_eV": 0.47, "rms_fermi_velocity_1e5_m_per_s": 2.2, "resistivity_times_mean_free_path_1e-16_ohm_m2": 564, "lowest_plasma_frequency_eV": 0.08, "highest_plasma_frequency_eV": 0.57, "resistivity_times_mean_free_path_along_best_axis_1e-16_ohm_m2": 383, "resistivity_times_mean_free_path_along_worst_axis_1e-16_ohm_m2": null}, "structure": {"origin_choice": 2, "cell": {"a": 3.892, "c": 8.359}, "sites": [["Cm", "2c", 0.25, 0.25, 0.3536], ["Fe", "2a", 0.75, 0.25, 0], ["P", "2c", 0.25, 0.25, 0.8522], ["O", "2b", 0.75, 0.25, 0.5]], "relaxed_in": "r²SCAN", "starting_structure": "a guess, made by putting other elements into another crystal's structure, with its cell estimated from like compounds, by learned potentials and a fit to DFT's volumes"}, "ground_state": {"method": "r²SCAN", "program": "dft", "energy_above_hull_meV_per_atom": 0, "magnetic_order": "antiferromagnetic", "kind_of_order_is_decided_in_this_method": false}, "notes_on_the_results": {"notes": ["The plasma frequency is 0.57 eV in the ab plane and 0.08 along c, with a root mean square of 0.47. On their own k-mesh, these sums have 0.027 states per eV and atom at the Fermi level.", "The resistivity times λ is 383 × 10⁻¹⁶ Ω m² in the ab plane and 10000 along c, with a harmonic mean of 564. A product of over 999 isn't given as a value, since it is only rough, and the k-mesh's noise can make it far too low.", "A plasma frequency under 0.2 eV may be mostly the k-mesh's noise.", "In this method it has few carriers, whose number rests on a slight overlap of the bands, so these figures are only rough.", "The remaining notes are on the crystal's structure and ground state.", "In its magnetic order, a distortion strains the crystal by up to 1.0% and shifts atoms by up to 0.01 Å, which is averaged out in the structure that is given.", "Its orders lie further apart than couplings of spins could put them, mostly by their fillings of the 5f orbitals, so the order is in doubt."]}, "run_times": {"this_property": ["r²SCAN single point with band energies, 47 runs (16 atoms, 150 k-points, spin-polarised): from 27 s (bands at 88 k-points) to 5.2 min (bands at 508 k-points) on 16 vCPUs, summing to 1.9 h.", "BoltzTraP2, band interpolation and Boltzmann transport, 4 runs (16 atoms, 6 bands): from 2 s (88 irreducible k-points) to 11 s (1,650 irreducible k-points) on 4 vCPUs (AMD EPYC), summing to 18 s.", "BoltzTraP2, band interpolation and Boltzmann transport, 2 runs (16 atoms, 6 bands): 49 s (4,572 irreducible k-points) and 8.4 min (12,723 irreducible k-points) on 32 vCPUs.", "Together these used 35 vCPU-hours."]}}